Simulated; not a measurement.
{"formula": "Na4P2S6", "space_group": "C2/m", "property": "lattice thermal conductivity", "of": {"temperature_K": 600}, "method": {"name": "the phonons' Boltzmann equation with three-phonon, four-phonon and isotope scattering, and wave-like tunnelling between branches, on forces from r²SCAN", "program": "The DFT code, phono3py 4.13 and FourPhonon 1.3, with our own scripts for the force constants", "known_error": "In our tests near 300 K, some in PBEsol, crystals that were too anharmonic for this method or had imaginary modes came out at 0.3 to 4 times the measured value."}, "notes": ["The crystal is taken as perfectly ordered, and any mixing of its elements on one kind of site, as in a solid solution, would usually lower the conductivity, and greatly if their masses differ widely.", "An element's sites are numbered in the order in which the structure lists them.", "Wavevectors q are in the reciprocal axes of the conventional cell.", "The remaining notes are on the crystal's structure and ground state.", "The gap in r²SCAN is typically 20 to 30% too narrow, by our tests."], "caution": "Some of these results are doubtful; see the notes after them.", "values": {"conductivity_W_per_m_K": null}, "structure": {"cell": {"a": 6.747, "b": 11.214, "c": 7.53, "beta": 107.03}, "sites": [["Na", "4g", 0, 0.1627, 0], ["Na", "4h", 0, 0.3159, 0.5], ["P", "4i", 0.4457, 0, 0.8421], ["S", "4i", 0.2947, 0, 0.2426], ["S", "8j", 0.2232, 0.3488, 0.2314]], "relaxed_in": "r²SCAN", "starting_structure": "a calculated one from the Materials Project"}, "ground_state": {"method": "r²SCAN", "program": "dft", "energy_above_hull_meV_per_atom": 0, "magnetic_order": "none"}, "notes_on_the_results": {"notes": ["The conductivity isn't settled, since at 600 K the calculated widths of its phonons are on average 9.1% of their frequencies, and we trust this perturbation theory only up to 8%. Without four-phonon scattering, whose calculated rates are unsure once they are so high, the mean width would be 5.7%. The fitted force constants give no imaginary phonon.", "The solution itself came to 0.77 W/(m K), as a mean over directions. That and the figures below may be far off, and count as no values. In our tests, crystals that were too anharmonic mostly came out at 0.4 to 0.9 times their measured conductivities, but CuI at 4 times. The force constants were fitted to the forces in 118 randomly displaced supercells, with Born charges found by perturbation theory with r²SCAN.", "By direction, the solution came to 0.70 W/(m K) along a, 0.88 along b and 0.80 along c, and its principal values are 0.61, 0.83 and 0.88. The lowest lies 23° from the normal to b and c.", "The heat capacity is 1.76 MJ/(m³ K). In displacements as large as classical thermal motion's, the cubic forces are 26% of the harmonic ones. The strongest bonds set that figure, which says little of a loosely held atom. Over all the modes, most of which carry little heat, the phonons' widths are on average 9.1% of their frequencies, and would be 5.7% without four-phonon scattering. Four-phonon collisions make 22% of the scattering of those that carry the heat.", "Half of the heat is carried by phonons below 46 cm⁻¹, and nine tenths below 149, in a spectrum that reaches 613 and whose widest gap runs from 460 to 543. Half is carried by free paths of over 4.8 nm, in modes that hold 1.1% of the heat capacity. Half is carried by phonons that are faster than 2.4 km/s, and half by those that live longer than 2.0 ps. These medians follow whichever modes still carry the heat, so more scattering can raise them.", "By frequency, in steps of 50 cm⁻¹ from zero, the shares of the heat are 55, 30, 6, 4, 1, 0 and 0%, with 5% above 350. By branch, counted from the lowest at each wavevector, the first 6 carry 30, 26, 21, 4, 2 and 1%, and the other 30 together 16%.", "These are the 8 modes with the largest shares of the heat on this mesh of 810 wavevectors, each with its number of equivalent wavevectors, its frequency, speed and lifetime, and their joint share: branch 3 at q = (1/9, 0, 0), ×2, 23 cm⁻¹, 4.1 km/s, 11 ps, 2.5%; branch 3 at q = (0, 0, 1/9), ×2, 23 cm⁻¹, 4.5 km/s, 8.8 ps, 2.2%; branch 3 at q = (0, 1/5, 0), ×2, 30 cm⁻¹, 5.0 km/s, 5.2 ps, 2.0%; branch 2 at q = (1/9, 0, −1/9), ×2, 16 cm⁻¹, 2.5 km/s, 21 ps, 1.9%; branch 1 at q = (0, 1/5, 1/9), ×4, 20 cm⁻¹, 2.8 km/s, 9.3 ps, 1.8%; branch 3 at q = (1/9, 1/5, −1/9), ×4, 39 cm⁻¹, 4.2 km/s, 3.7 ps, 1.6%; branch 1 at q = (1/9, 0, −1/9), ×2, 16 cm⁻¹, 2.4 km/s, 19 ps, 1.5%; branch 3 at q = (1/9, 1/5, 0), ×4, 39 cm⁻¹, 4.5 km/s, 3.0 ps, 1.5%. The modes nearest Γ also stand for the longer waves that the mesh misses, so their shares, and those of the lowest frequencies, depend on the mesh. The four-phonon rates are sampled at random, so the lifetime and share of a mode that is scattered mostly that way can be far off.", "It would be 26% higher without four-phonon scattering, the same with one isotope of each element, and the same by relaxation times. Tunnelling between modes gives 38% of it, or 0.29 W/(m K), which is left out of the shares of the heat above. Our own correction for the longest sound waves, which phono3py's mesh samples poorly, gives 7% of the conductivity. In grains of 100 nm, whose walls scatter every phonon, it is 0.72 W/(m K), or 94% as much. That includes 0.29 W/(m K) of tunnelling, which was calculated again with the walls' scattering added to the modes' widths. Of the heat in those grains, tunnelling aside, half is carried below 49 cm⁻¹ and nine tenths below 161, and the lowest three branches carry 74%. With tunnelling, the conductivity within such a grain is 0.65 W/(m K) along a, 0.83 along b and 0.75 along c. Tunnelling isn't calculated again for the mean values without four-phonon scattering and with one isotope of each element, but is held at 0.29 W/(m K).", "By the fitted force constants, the lowest optical mode at Γ is 60 cm⁻¹, with 72% of its kinetic energy on S (64% on S2) and 27% on Na (25% on Na1); and the lowest mode of the waves that double the cell, at q = (0, 0, 1/2), is 42 cm⁻¹, moving the atoms mostly along b, with 62% of its kinetic energy on S (48% on S2 and 13% on S1), 22% on Na (20% on Na1) and 17% on P. A mode can be low because its atoms are heavy, so these shares needn't show which atom is held most loosely.", "At 600 K its phonons are strongly damped. Heat then also shifts their frequencies, which is left out, and can change the value by a third or more.", "A separate calculation of its harmonic spectrum, by frozen waves, found no imaginary mode at its own wavevectors.", "The remaining notes are on the crystal's structure and ground state.", "Learned potentials relaxed some other structures of this formula and put them higher, and DFT didn't calculate them, so one may still be lower."]}, "run_times": {"this_property": ["Drawing of randomly displaced supercells: 1 s on 4 vCPUs (AMD EPYC).", "r²SCAN single point, 106 runs: from 5 s (60 atoms, 4 k-points) to 18 s (60 atoms, 12 k-points) on 16 vCPUs (AMD EPYC), summing to 18 min.", "r²SCAN single point, 16 runs (36 atoms): from 10 s (2×2×2 k-mesh) to 24 s (9 k-points) on 4 vCPUs (AMD EPYC), summing to 4.5 min.", "r²SCAN DFPT permittivity and Born charges with their ground state (12 atoms, 32 k-points, further k-points of its own for the field's response): 21 s on 16 vCPUs (AMD EPYC).", "phono3py and FourPhonon, phonon Boltzmann transport with three-phonon scattering and randomly sampled four-phonon processes, after a fit of force constants to given forces (12 atoms, 810 three-phonon q-points): 7.2 min on 16 vCPUs (Intel Xeon).", "Together these used 7.1 vCPU-hours."]}}